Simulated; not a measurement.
{"formula": "Ti2Ni2Rh", "space_group": "P4/mbm", "property": "relaxed structure and formation energy", "method": {"name": "r²SCAN", "program": "dft", "known_error": "On alloys and other crystals with few anions or none in our tests, it missed measured formation enthalpies by 0.05 eV per atom and volumes by 1.5% on average. Its competing phases and elements may have used any of our builds. Put on one zero, their energies agreed within 0.13 meV per atom in nine of ten, but about one magnetic run in fifty ended in another state."}, "notes": ["A learned potential took the relaxation's first steps, and DFT finished it. No distortion of lower symmetry was looked for, except any that an order of spins or orbitals brings, so the crystal may be unstable against one.", "The hull is built from a list of measured and predicted phases of these elements, in the same method. Most of those were relaxed by a learned potential and then loosely by DFT, which in a few left the potential's cell as it was.", "In our tests the cohesive energies of 22 transition metals missed by 0.4 eV per atom on average, and a compound carries its elements' errors in proportion.", "The states at the Fermi level are averaged over about 0.1 eV.", "The formation energy is relative to ω-Ti (lower in r²SCAN than its usual form), ferromagnetic fcc Ni and fcc Rh.", "Our list of phases has no other structure of this formula, so none was compared."], "values": {"formation_energy_eV_per_atom": -0.504, "energy_above_hull_meV_per_atom": 95, "cohesive_energy_eV_per_atom": 5.33, "band_gap_eV": 0.0, "states_at_fermi_level_per_eV_per_atom": 0.96, "unenhanced_sommerfeld_coefficient_mJ_per_K2_per_mol_of_atoms": 2.27, "density_g_per_cm3": 7.91, "volume_Å3_per_atom": 13.26, "magnetic_order": "none", "dimensions_of_bonding": 3, "is_polar": false, "nearest_neighbours_Å": {"Ni–Ni": 2.38, "Ti–Ni": 2.39, "Ni–Rh": 2.66}, "neighbours": {"Ti": "6 Ni (2 at 2.39 and 4 at 2.53 Å), 4 Rh at 2.88 Å and 2 Ti at 2.93 Å", "Ni": "1 Ni at 2.38 Å, 6 Ti (2 at 2.39 and 4 at 2.53 Å) and 2 Rh at 2.66 Å", "Rh": "4 Ni at 2.66 Å, 8 Ti at 2.88 Å and 2 Rh at 2.93 Å"}, "lowest_mixture_of_other_formulas": [{"formula": "TiNi3", "space_group": "P6_3/mmc", "share_of_atoms": 0.533, "formation_energy_eV_per_atom": -0.465, "structure_is_from": "the Materials Project"}, {"formula": "TiRh", "space_group": "Cmcm", "share_of_atoms": 0.267, "formation_energy_eV_per_atom": -0.814, "structure_is_by_analogy": true}, {"formula": "Ti2Rh", "space_group": "I4/mmm", "share_of_atoms": 0.2, "formation_energy_eV_per_atom": -0.667, "structure_is_from": "the Materials Project"}], "energy_above_that_mixture_meV_per_atom": 95}, "structure": {"cell": {"a": 6.726, "c": 2.931}, "sites": [["Ti", "4g", 0.1767, 0.6767, 0], ["Ni", "4h", 0.3751, 0.8751, 0.5], ["Rh", "2b", 0, 0, 0.5]], "relaxed_in": "r²SCAN", "before_relaxation": {"source": "a calculated one from the Alexandria database", "space_group": "P4/mbm", "cell": {"a": 6.794, "c": 2.953}, "sites": [["Ti", "4g", 0.1757, 0.6757, 0], ["Ni", "4h", 0.3747, 0.8747, 0.5], ["Rh", "2b", 0, 0, 0.5]]}}, "notes_on_the_results": {"notes": ["No lower state came from starting with parallel or opposed spins."]}, "run_times": {"relaxation_and_ground_state": ["The learned potential PET-OMat, first guess at the structure, which DFT may not use (10 atoms): 7 s on 4 vCPUs (AMD EPYC).", "r²SCAN single point, 14 runs: from 14 s (10 atoms, 252 k-points, light settings) to 62 s (10 atoms, 252 k-points, spin-polarised, light settings) on 4 vCPUs (Intel Xeon), summing to 7.3 min.", "r²SCAN single point, 4 runs (spin-polarised, light settings): from 8 s (10 atoms, 252 k-points) to 28 s (20 atoms, 128 k-points) on 16 vCPUs (Intel Xeon), summing to 66 s.", "r²SCAN relaxation (10 atoms, 288 k-points, 6 steps): 32 s on 4 vCPUs (Intel Xeon).", "r²SCAN single point with band energies (10 atoms, 350 k-points, bands at 178 k-points): 6 s on 16 vCPUs (AMD EPYC).", "Together these used 51 vCPU-minutes."]}}